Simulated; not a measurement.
{"formula": "Cs2RbAl3F12", "space_group": "R-3m", "property": "effective masses", "method": {"name": "r²SCAN without spin–orbit coupling or phonons, as the bare bands' conductivity masses, averaged over each edge's carriers at 300 K", "program": "The DFT code and BoltzTraP2 26.3.1", "known_error": "We have no test on bands as narrow as its holes', whose masses depend strongly on the functional, and whose real carriers often hop as small polarons, while in our tests the electrons' masses of 12 semiconductors were 8% off HSE06's."}, "notes": ["A carrier's mass is the harmonic mean over directions.", "The distance to the next band is the least at one k-point, among the states within 0.1 eV of the edge.", "Coordinates of k are in the reciprocal axes of the conventional cell.", "The remaining notes are on the crystal's structure and ground state.", "The gap of a halide in r²SCAN is typically 25 to 35% too narrow, by our tests."], "structure": {"cell": {"a": 7.08, "c": 19.036}, "sites": [["Cs", "6c", 0, 0, 0.3829], ["Rb", "3a", 0, 0, 0], ["Al", "9d", 0.5, 0, 0.5], ["F", "18h", 0.1243, 0.8757, 0.1559], ["F", "18h", 0.1463, 0.8537, 0.7424]], "relaxed_in": "r²SCAN", "starting_structure": "a calculated one from the Alexandria database"}, "values": {"electron_mass_mₑ": 0.49, "electron_masses_by_direction_mₑ": {"in the ab plane": 0.47, "along c": 0.55}, "electron_density_of_states_mass_mₑ": 0.49, "effective_density_of_conduction_states_at_300_K_per_cm3": 8.6e+18, "conduction_bottom_at": "Γ", "distance_to_the_next_conduction_band_eV": 1.71, "hole_mass_mₑ": 15, "hole_masses_by_direction_mₑ": {"in the ab plane": 17, "along c": 13}, "hole_density_of_states_mass_mₑ": 31, "effective_density_of_valence_states_at_300_K_per_cm3": 4.3e+21, "valence_top_at": "near k = (0.11, 0.11, 1.5)", "distance_to_the_next_valence_band_eV": 0.0}, "ground_state": {"method": "r²SCAN", "program": "dft", "energy_above_hull_meV_per_atom": 0, "magnetic_order": "none"}, "run_times": {"this_property": ["r²SCAN single point with band energies, 2 runs (18 atoms, 50 k-points): 11 s (bands at 1 k-point) and 12 s (bands at 32 k-points) on 4 vCPUs.", "r²SCAN single point with band energies, 4 runs (18 atoms, 50 k-points): from 5 s (bands at 69 k-points) to 30 s (bands at 320 k-points) on 16 vCPUs, summing to 55 s.", "BoltzTraP2, band interpolation and Boltzmann transport (18 atoms, 10 bands, 253 irreducible k-points): 5 s on 4 vCPUs (Intel Xeon).", "Together these used 17 vCPU-minutes."]}}